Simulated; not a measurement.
{"material": "amorphous SiO₂/largely crystalline HfO₂ with an oxide layer of 50% Ra and 50% Th", "family": "dipole layers between amorphous silica and largely crystalline hafnia", "design": {"dopant": "Ra", "codopant": "Th", "share": 50}, "added_cations_1e14_per_cm2": {"Ra": 3.63, "Th": 3.63}, "method": "Learned potentials made this structure. NEP89 quenched the two films, and PET-MAD relaxed them, and then, with every mass set to 25 u, melted the middle of the stack at 5000 K, held it at 3200 K for 4.5 ps, cooled it to 1400 K in 9 ps and then to 100 K, and relaxed it. r²SCAN at 500 eV (PAW, Γ point, dipole correction) then relaxed it for up to 12 steps, towards 0.12 eV/Å. Atoms tagged 0 stayed where the potentials put them, and those tagged 2 moved as one body. The undoped stacks' and crystalline oxides' values were calculated beforehand in the DFT code, with the same PAW files. A threshold shift is the vacuum step of a blank, which is the same stack with a layer of HfO₂, less this stack's.", "check_against_measurements": "This method missed its check: for six elements, differences between mean shifts were 0.32 V off, where 0.25 was allowed and predicting no change gives 0.44. That supports a large change's direction, and not its size. The other quantities are unchecked. No measured shift was compared for Ra. No measured shift was compared for Th.", "limits": "There is no silicon channel, gate metal or fixed charge, and the layer was put at the interface by hand. The potentials have no explicit long-range electrostatics. PET-MAD's energies favour large dipoles more than r²SCAN's do, so it probably exaggerates differences between layers. The slab's free faces can set its gap. The melt's height is fixed by an assumed volume for each oxide, which the added thickness mostly repeats.", "note": "This is one small glass. Its step scatters from glass to glass by 0.6 to 1.2 V, depending on the layer, so only the mean of many is a prediction. A state's shares are as the DFT code divides it among the atoms, and another division would give other shares.", "zero_of_the_shifts": "The blank only adds HfO₂ to HfO₂, which should shift nothing, yet its vacuum step lies 0.26 ± 0.05 V from that of the stack with no layer, for an unknown cause. So the zero of these shifts is unsure by about that much, and those from the blank were mostly more negative than the measured ones.", "threshold_shift_of_all_cells_V": {"mean": -0.759, "standard_error": 0.076, "cells": 128, "mean_from_the_stack_with_no_layer": -0.494}, "r2SCAN": {"vacuum_step_hafnia_less_silica_eV": -0.104, "slab_gap_eV": 3.251, "highest_filled_state_shares": {"O": 0.96, "Si": 0.0, "Hf": 0.04, "Th": 0.0, "Ra": 0.0}, "lowest_empty_state_shares": {"O": 0.55, "Si": 0.07, "Hf": 0.0, "Th": 0.3, "Ra": 0.07}, "threshold_shift_V": -0.923, "largest_force_left_eV_per_angstrom": 1.281, "dopants": {"Ra": {"effective_coordination_number": 5.3, "oxygen_bond_angstrom": 2.78, "share_of_its_oxygens_on_Si": 0.24, "share_of_its_oxygens_on_Hf": 0.71}, "Th": {"effective_coordination_number": 4.81, "oxygen_bond_angstrom": 2.268, "share_of_its_oxygens_on_Si": 0.35, "share_of_its_oxygens_on_Hf": 0.65}}, "Si_O_Si_bridges": 43, "oxygens_on_one_Si": 10, "O_O_bonds": 0}, "structure_from_the_learned_potentials": {"cell_angstrom": [10.5, 10.5, 30.0], "elements": "O Si O Si O O O O O O Si O Si O O O O Si O Si O O O Si O O Si O O O O Si Si Si O O Si O Si O O O O O O O Si Si Si O Si O Si Si O Si O O O O Si O Si Si O O O O O O Si O O Hf O O O O O O O Hf O O Hf O O Hf Hf Hf Hf O O O O O Hf O O O O O Hf O Hf Hf Hf O Hf O Hf Hf O O O Hf O Hf Hf O O O O Hf O O O O O O Hf O O Hf O O Hf O O Hf Hf O O O O O O O O O O Th Ra Ra Th Th Th O O O O O Ra Ra", "tags": "10001100010110110101101110011001111100011100111000100111100001000000010011211212221112221112221121211221212112211211211221221222211222112112221111111111111111111111", "positions_angstrom": [[0.678, 3.445, 10.224], [8.499, 0.38, 6.462], [6.005, 5.307, 8.054], [9.253, 5.872, 6.997], [8.121, 5.653, 13.102], [6.905, 3.629, 10.01], [2.183, 1.842, 8.243], [8.112, 10.235, 7.905], [0.698, 2.908, 6.322], [6.052, 9.252, 9.627], [9.8, 2.844, 7.169], [9.411, 5.91, 10.711], [0.972, 2.051, 9.389], [5.594, 0.103, 7.436], [3.26, 5.992, 10.453], [8.341, 1.96, 11.464], [1.512, 9.627, 7.911], [6.378, 8.205, 10.816], [10.091, 1.973, 8.506], [8.747, 7.04, 9.799], [4.346, 3.79, 9.833], [7.318, 10.379, 5.45], [6.687, 1.137, 9.584], [3.754, 4.6, 11.147], [7.388, 8.82, 12.006], [7.854, 5.862, 6.165], [1.434, 7.113, 6.148], [9.666, 10.289, 12.327], [2.994, 8.562, 9.847], [1.994, 0.681, 5.882], [9.397, 4.352, 7.536], [6.233, 8.205, 17.077], [9.297, 1.412, 12.658], [0.894, 3.609, 11.835], [4.596, 8.465, 17.292], [4.968, 7.821, 11.501], [5.011, 2.874, 6.247], [5.503, 6.865, 5.947], [4.252, 7.87, 5.955], [7.148, 6.975, 10.133], [3.724, 10.412, 12.602], [1.566, 1.043, 10.503], [9.069, 6.907, 8.26], [4.816, 9.271, 5.239], [9.275, 8.515, 10.3], [2.392, 7.682, 12.258], [6.892, 2.187, 10.799], [2.5, 8.381, 8.303], [2.096, 2.129, 6.638], [8.59, 2.023, 6.44], [3.364, 7.485, 11.076], [5.71, 4.23, 5.666], [5.738, 3.947, 8.93], [9.482, 5.961, 12.34], [5.612, 1.852, 11.735], [9.082, 8.859, 11.879], [0.273, 4.954, 12.562], [1.685, 7.072, 7.767], [0.053, 6.23, 6.029], [9.991, 10.393, 6.156], [1.025, 9.971, 6.381], [4.87, 4.934, 12.23], [6.66, 10.376, 8.618], [6.28, 5.552, 6.453], [3.852, 8.416, 7.422], [5.303, 1.534, 5.365], [3.381, 3.003, 6.213], [5.571, 2.79, 7.792], [1.128, 8.597, 5.553], [8.512, 1.351, 14.038], [5.718, 0.02, 5.812], [2.946, 6.941, 5.462], [3.305, 2.756, 18.682], [4.68, 9.386, 19.444], [6.48, 9.309, 22.941], [6.457, 5.328, 19.179], [4.678, 2.644, 20.864], [6.478, 4.062, 22.943], [0.083, 8.18, 19.587], [8.231, 3.736, 24.754], [8.23, 8.987, 24.754], [4.728, 5.176, 23.236], [4.754, 1.333, 16.148], [6.312, 2.811, 18.939], [9.904, 6.623, 20.629], [9.979, 9.31, 22.938], [1.237, 1.294, 24.701], [8.229, 10.425, 23.228], [1.352, 8.632, 17.99], [4.725, 4.087, 19.412], [8.102, 4.14, 19.252], [9.982, 1.335, 22.747], [4.731, 1.294, 24.7], [2.976, 4.063, 22.943], [6.147, 6.823, 16.21], [9.612, 5.451, 19.024], [4.73, 10.424, 23.229], [4.715, 0.116, 21.092], [1.227, 3.734, 24.761], [8.402, 3.378, 17.391], [8.239, 0.174, 21.055], [6.479, 6.586, 22.752], [2.979, 7.84, 24.333], [9.837, 0.741, 18.841], [2.979, 2.587, 24.328], [4.07, 6.394, 16.89], [9.98, 2.589, 24.329], [1.169, 2.707, 20.296], [3.041, 1.273, 17.158], [1.225, 8.987, 24.755], [1.229, 5.174, 23.236], [10.125, 1.474, 20.657], [6.352, 0.088, 19.097], [2.982, 1.34, 22.741], [8.356, 2.654, 20.535], [3.119, 6.717, 20.643], [4.725, 3.734, 24.757], [6.574, 6.749, 20.621], [2.884, 1.559, 20.561], [9.982, 4.059, 22.942], [8.222, 1.297, 24.698], [1.259, 0.266, 21.129], [1.235, 6.546, 24.705], [1.228, 10.426, 23.228], [4.837, 4.475, 17.144], [2.984, 6.59, 22.749], [2.978, 9.314, 22.946], [9.979, 6.586, 22.751], [8.231, 6.546, 24.707], [8.227, 7.873, 20.668], [6.489, 1.44, 20.596], [6.478, 1.336, 22.742], [4.73, 8.984, 24.754], [6.48, 7.838, 24.333], [3.431, 5.684, 18.888], [1.292, 5.819, 20.999], [9.98, 7.842, 24.33], [4.906, 7.907, 20.796], [8.179, 5.367, 21.136], [6.477, 2.589, 24.326], [8.231, 5.176, 23.234], [4.73, 6.543, 24.711], [2.796, 8.3, 19.48], [4.7, 5.372, 21.1], [10.048, 8.952, 17.185], [3.863, 6.274, 14.951], [0.175, 2.338, 12.619], [1.984, 10.076, 16.679], [6.559, 7.956, 18.689], [6.336, 3.798, 14.634], [9.767, 7.607, 12.707], [6.332, 2.921, 16.611], [10.015, 1.004, 16.219], [1.811, 8.16, 14.481], [3.727, 0.762, 10.834], [5.955, 5.732, 13.952], [8.546, 9.389, 18.938], [3.222, 0.277, 18.967], [2.059, 7.044, 16.974], [2.564, 3.673, 11.874], [7.142, 9.38, 16.517], [1.617, 2.365, 16.442], [6.024, 0.076, 14.13], [1.207, 4.365, 18.022]]}, "structure_after_r2SCAN": {"cell_angstrom": [10.5, 10.5, 30.0], "elements": "O Si O Si O O O O O O Si O Si O O O O Si O Si O O O Si O O Si O O O O Si Si Si O O Si O Si O O O O O O O Si Si Si O Si O Si Si O Si O O O O Si O Si Si O O O O O O Si O O Hf O O O O O O O Hf O O Hf O O Hf Hf Hf Hf O O O O O Hf O O O O O Hf O Hf Hf Hf O Hf O Hf Hf O O O Hf O Hf Hf O O O O Hf O O O O O O Hf O O Hf O O Hf O O Hf Hf O O O O O O O O O O Th Ra Ra Th Th Th O O O O O Ra Ra", "tags": "10001100010110110101101110011001111100011100111000100111100001000000010011211212221112221112221121211221212112211211211221221222211222112112221111111111111111111111", "positions_angstrom": [[0.758, 3.448, 10.202], [8.499, 0.38, 6.462], [6.005, 5.307, 8.054], [9.253, 5.872, 6.997], [8.497, 5.711, 13.014], [6.767, 3.517, 10.105], [2.183, 1.842, 8.243], [8.112, 10.235, 7.905], [0.698, 2.908, 6.322], [6.216, 9.104, 9.511], [9.8, 2.844, 7.169], [9.782, 6.05, 10.64], [0.998, 2.016, 9.384], [5.594, 0.103, 7.436], [3.121, 6.115, 11.085], [8.094, 2.034, 11.812], [1.512, 9.627, 7.911], [6.54, 8.209, 10.802], [10.091, 1.973, 8.506], [8.917, 7.117, 9.818], [4.31, 4.134, 9.759], [7.318, 10.379, 5.45], [6.887, 1.045, 9.655], [3.82, 4.629, 11.25], [7.504, 8.874, 11.998], [7.854, 5.862, 6.165], [1.434, 7.113, 6.148], [9.624, 10.445, 12.394], [3.029, 8.442, 9.809], [1.994, 0.681, 5.882], [9.397, 4.352, 7.536], [7.512, 8.122, 16.969], [9.261, 1.542, 12.835], [0.986, 3.639, 11.803], [5.928, 8.448, 17.48], [5.118, 7.844, 11.48], [5.011, 2.874, 6.247], [5.503, 6.865, 5.947], [4.252, 7.87, 5.955], [7.359, 6.912, 10.298], [3.375, 10.84, 13.967], [1.444, 0.958, 10.512], [9.069, 6.907, 8.26], [4.816, 9.271, 5.239], [9.366, 8.635, 10.271], [2.788, 8.657, 12.294], [6.734, 2.064, 10.898], [2.5, 8.381, 8.303], [2.096, 2.129, 6.638], [8.59, 2.023, 6.44], [3.469, 7.716, 11.192], [5.71, 4.23, 5.666], [5.738, 3.947, 8.93], [9.821, 6.112, 12.27], [5.389, 1.582, 11.675], [9.2, 8.984, 11.862], [0.573, 5.064, 12.516], [1.685, 7.072, 7.767], [0.053, 6.23, 6.029], [9.991, 10.393, 6.156], [1.025, 9.971, 6.381], [5.032, 4.746, 12.261], [6.66, 10.376, 8.618], [6.28, 5.552, 6.453], [3.852, 8.416, 7.422], [5.303, 1.534, 5.365], [3.381, 3.003, 6.213], [5.571, 2.79, 7.792], [1.128, 8.597, 5.553], [8.779, 1.527, 14.353], [5.718, 0.02, 5.812], [2.946, 6.941, 5.462], [4.454, 2.787, 18.648], [5.772, 9.479, 19.43], [7.73, 9.35, 22.858], [7.688, 5.263, 19.098], [5.953, 2.664, 20.738], [7.728, 4.104, 22.859], [1.25, 8.267, 19.579], [9.481, 3.777, 24.67], [9.48, 9.029, 24.671], [5.978, 5.218, 23.153], [5.905, 1.438, 16.211], [7.53, 2.763, 18.728], [11.135, 6.642, 20.553], [11.229, 9.352, 22.855], [2.487, 1.335, 24.618], [9.479, 10.466, 23.145], [2.597, 9.008, 18.171], [5.96, 4.082, 19.267], [9.346, 4.147, 19.075], [11.232, 1.377, 22.664], [5.981, 1.335, 24.617], [4.227, 4.105, 22.86], [7.065, 6.968, 15.867], [10.8, 5.511, 18.932], [5.981, 10.465, 23.146], [5.9, 0.18, 21.02], [2.478, 3.775, 24.678], [9.647, 3.458, 17.186], [9.496, 0.207, 20.948], [7.73, 6.628, 22.668], [4.229, 7.881, 24.25], [11.274, 0.622, 18.749], [4.229, 2.628, 24.245], [5.145, 6.525, 16.916], [11.23, 2.631, 24.246], [2.35, 2.758, 20.291], [4.123, 1.404, 17.08], [2.475, 9.028, 24.672], [2.479, 5.216, 23.152], [11.35, 1.453, 20.563], [7.552, -0.003, 19.053], [4.232, 1.382, 22.658], [9.594, 2.641, 20.335], [4.363, 6.706, 20.583], [5.975, 3.775, 24.674], [7.851, 6.705, 20.517], [4.061, 1.644, 20.502], [11.233, 4.1, 22.859], [9.472, 1.338, 24.615], [2.51, 0.295, 21.059], [2.486, 6.588, 24.622], [2.478, 10.468, 23.144], [6.043, 4.584, 17.035], [4.234, 6.631, 22.665], [4.228, 9.356, 22.863], [11.229, 6.627, 22.668], [9.481, 6.587, 24.623], [9.439, 7.89, 20.621], [7.732, 1.451, 20.456], [7.728, 1.378, 22.659], [5.981, 9.025, 24.671], [7.73, 7.879, 24.25], [4.659, 5.72, 18.822], [2.527, 5.839, 20.906], [11.23, 7.884, 24.247], [6.225, 7.897, 20.548], [9.437, 5.357, 21.053], [7.728, 2.63, 24.243], [9.481, 5.217, 23.15], [5.98, 6.585, 24.627], [3.962, 8.38, 19.643], [5.95, 5.374, 21.013], [11.319, 8.946, 17.084], [4.552, 6.356, 15.029], [0.176, 2.43, 12.608], [3.151, 10.208, 16.596], [8.197, 7.648, 18.358], [6.874, 3.798, 14.431], [10.01, 7.765, 12.632], [7.547, 2.99, 16.34], [11.15, 1.09, 16.055], [2.152, 8.118, 14.84], [3.212, 0.647, 12.002], [6.345, 5.683, 13.796], [9.772, 9.335, 18.835], [4.198, 0.266, 18.892], [3.268, 7.375, 17.2], [2.66, 3.537, 11.875], [8.267, 9.383, 16.353], [2.751, 2.512, 16.341], [6.449, -0.33, 14.442], [2.4, 4.493, 17.941]]}, "run_times": ["melt and quench of 2 cells with the learned potential PET-MAD, 64 runs (164 atoms): 2,146 to 8,077 s each on 4 vCPUs (AMD EPYC, Intel Xeon).", "r²SCAN relaxation, 128 runs (164 atoms): 296 to 2,464 s each on 16 vCPUs (AMD EPYC, Intel Xeon).", "HSE06 single point, 4 runs (164 atoms): 992 to 1,272 s each on 16 vCPUs (Intel Xeon)."]}